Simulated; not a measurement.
{"formula": "Mg4FeO5", "space_group": "P-1", "property": "relaxed structure and formation energy", "method": {"name": "r²SCAN+U (U = 2.5 eV on Fe)", "program": "dft", "known_error": "On oxides and halides with a U in our tests, it missed measured formation enthalpies by 0.03 eV per atom and volumes by 1% on average. Its competing phases and elements may have used any of our builds. Put on one zero, their energies agreed within 0.13 meV per atom in nine of ten, but about one magnetic run in fifty ended in another state."}, "notes": ["A learned potential took the relaxation's first steps, and DFT finished it. No distortion of lower symmetry was looked for, except any that an order of spins or orbitals brings, so the crystal may be unstable against one.", "The hull is built from a list of measured and predicted phases of these elements, in the same method. Most of those were relaxed by a learned potential and then loosely by DFT, which in a few left the potential's cell as it was.", "The energies of the metals with a U, and of O₂, F₂ and Cl₂, each have a shift that is fitted to measured formation enthalpies.", "A label such as Mg1 counts that element's sites, in the structure's order.", "The crystal's structure is within 0.1 Å of space group C2/m.", "The formation energy is relative to hcp Mg, Fe's fitted energy and O₂'s fitted energy.", "Its gap is called direct or indirect in the zone of the magnetic cell, which is twice as large as the crystal's primitive cell and folds its bands.", "In our tests on oxides, the gap in r²SCAN with a U missed measured ones by 0.5 eV on average, and was about as often too wide as too narrow.", "r²SCAN+U can choose the wrong magnetic order, or give one to a crystal that really has none.", "With a U, an order of the d orbitals can distort a crystal far more than it really does."], "caution": "Some of these results are doubtful; see the notes after them.", "values": {"formation_energy_eV_per_atom": -2.717, "energy_above_hull_meV_per_atom": 9, "band_gap_eV": 2.43, "gap_is_direct": true, "least_direct_gap_eV": 2.43, "density_g_per_cm3": 4.07, "volume_Å3_per_atom": 9.5, "magnetic_order": "antiferromagnetic", "kind_of_order_is_decided_in_this_method": true, "net_moment_μB_per_formula_unit": 0.0, "dimensions_of_bonding": 3, "is_polar": false, "nearest_neighbours_Å": {"Fe–O": 2.06, "Mg–O": 2.09}, "neighbours": {"Mg1, Mg2, Mg3 and Mg4": "6 O at 2.09 to 2.12 Å [MgO₆ octahedron]", "Fe": "6 O at 2.06 to 2.24 Å [FeO₆ octahedron, angles 84 to 96°]", "O1, O2, O3 and O6": "6 Mg at 2.10 to 2.12 Å", "O4 and O5": "3 Fe at 2.06 to 2.24 Å and 3 Mg at 2.09 to 2.10 Å"}, "shortest_distances_of_other_pairs_Å": {"Fe–Fe": 2.96, "Mg–Mg": 2.97, "Mg–Fe": 3.01}, "lowest_mixture_of_other_formulas": [{"formula": "MgO", "space_group": "Fm-3m", "share_of_atoms": 0.733, "formation_energy_eV_per_atom": -3.047, "structure_is_from": "the Materials Project"}, {"formula": "MgFe2O4", "space_group": "P4_122", "share_of_atoms": 0.233, "formation_energy_eV_per_atom": -2.111, "structure_is_from": "the Materials Project"}, {"formula": "Fe", "share_of_atoms": 0.033}], "energy_above_that_mixture_meV_per_atom": 9}, "structure": {"cell": {"a": 3, "b": 5.154, "c": 12.431, "alpha": 95.15, "beta": 96.93, "gamma": 90.11}, "sites": [["Mg", "2i", 0.0495, 0.3542, 0.0986], ["Mg", "2i", 0.1489, 0.0621, 0.2961], ["Mg", "2i", 0.3513, 0.4374, 0.7043], ["Mg", "2i", 0.4505, 0.1456, 0.9014], ["Fe", "2i", 0.2488, 0.7478, 0.5001], ["O", "1a", 0, 0, 0], ["O", "1e", 0.5, 0.5, 0], ["O", "2i", 0.099, 0.7088, 0.1972], ["O", "2i", 0.1967, 0.4193, 0.3918], ["O", "2i", 0.3036, 0.0806, 0.6074], ["O", "2i", 0.4009, 0.7913, 0.8028]], "relaxed_in": "r²SCAN+U (U = 2.5 eV on Fe)", "before_relaxation": {"source": "a calculated one from the Materials Project", "space_group": "C2/m", "cell": {"a": 5.215, "b": 3.037, "c": 12.515, "beta": 96.98}, "sites": [["Mg", "4i", 0.1974, 0, 0.5986], ["Mg", "4i", 0.4077, 0, 0.2038], ["Fe", "2a", 0, 0, 0], ["O", "2d", 0, 0.5, 0.5], ["O", "4i", 0.1058, 0, 0.3023], ["O", "4i", 0.2832, 0, 0.8931]]}}, "notes_on_the_results": {"notes": ["The crystal's relaxation began in space group C2/m with 10 atoms in the primitive cell, and didn't keep that symmetry.", "Through their 6 O, Mg1 and Mg4 each share edges with 12 Mg, and corners with 6 Mg (Mg–O–Mg 180°). Through their 6 O, Mg2 and Mg3 each share edges with 9 Mg and 3 Fe, and corners with 3 Mg (Mg–O–Mg 180°) and 3 Fe. Through its 6 O, Fe shares edges with 6 Mg and 6 Fe, and corners with 6 Mg.", "Another structure of this formula, one from the Materials Project in space group Fddd, lies 2 meV per atom below the crystal, which counts as a tie, and has nearly the same volume.", "The lowest calculated mixture of competing phases rests on the fitted energy of Fe, with which that metal's compounds are usually off by 0.1 eV for each of its atoms, and seldom by over 0.3. Alloys and other metal-rich compounds of Fe are left out in r²SCAN+U, and one of them might lower the mixture.", "Occupations of the d shells' natural orbitals, out of 1 for each spin, with U = 2.5 eV on Fe: Fe, majority 1.00 × 4, 0.99 and minority 0.99, 0.14, 0.08, 0.05, 0.04.", "The electrons with a U may settle in several states, and this is the lowest that a search found in this cell. The orbitals with a U have less symmetry than the starting structure, and the atoms were free to follow."]}, "run_times": {"relaxation_and_ground_state": ["r²SCAN+U single point, 15 runs: from 8 s (10 atoms, 112 k-points, spin-polarised) to 67 s (40 atoms, 16 k-points, spin-polarised, light settings) on 4 vCPUs, summing to 4.2 min.", "r²SCAN+U single point, 6 runs (spin-polarised, light settings): from 6 s (20 atoms, 42 k-points) to 17 s (40 atoms, 21 k-points) on 16 vCPUs, summing to 59 s.", "r²SCAN+U search for the lowest filling of the orbitals, 3 runs (spin-polarised, light settings): from 55 s (40 atoms, 10 k-points) to 71 s (10 atoms, 30 k-points) on 4 vCPUs, summing to 3.2 min.", "r²SCAN+U relaxation, 2 runs (spin-polarised): 84 s (20 atoms, 64 k-points, 8 steps) and 99 s (10 atoms, 96 k-points, 9 steps) on 4 vCPUs (Intel Xeon).", "r²SCAN+U relaxation, 3 runs (10 atoms, spin-polarised): from 4 s (468 k-points, 2 steps) to 5 s (112 k-points, 9 steps) on one H100 GPU, summing to 14 s.", "r²SCAN+U relaxation, 3 runs (spin-polarised): from 25 s (20 atoms, 260 k-points, 2 steps) to 4.2 min (40 atoms, 28 k-points, 15 steps) on 16 vCPUs (AMD EPYC), summing to 5.8 min.", "r²SCAN+U single point with band energies (40 atoms, 130 k-points, bands at 100 k-points, spin-polarised): 5 s on one H100 GPU.", "r²SCAN+U single point with band energies (40 atoms, 130 k-points, bands at 62 k-points, spin-polarised): 2.6 min on 16 vCPUs (AMD EPYC).", "Together these used 3.2 vCPU-hours and 19 s of an H100."]}}